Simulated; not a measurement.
{"formula": "CsMgAsCl6", "space_group": "P312", "property": "refractive index and optical absorption", "method": {"name": "r²SCAN+rVV10 by independent particles, moved to HSE06's gap, without excitons, local fields, phonons or spin–orbit coupling", "program": "dft", "known_error": "In our tests on 54 crystals with direct gaps over 1.2 eV, it missed the refractive index measured below the gap by 3% on average, while Abbe numbers were about a quarter too high, and absorption near the edge was often only half the measured."}, "notes": ["The onsets rest on HSE06's gap, which is too narrow in such halides, and leave out excitons, which lower a real edge and so take back part of that error. In our tests on five, that gap lay from 1.5 eV under the measured edge of absorption to 0.3 above it.", "Coordinates of k are in the reciprocal axes of the conventional cell.", "The remaining notes are on the crystal's structure and ground state.", "The gap of a halide in r²SCAN+rVV10 is typically 25 to 35% too narrow, by our tests."], "caution": "Some of these results are doubtful; see the notes after them.", "values": {"refractive_index_at_long_wavelengths": 1.83, "electronic_permittivity": 3.36, "refractive_index_at_589_nm": 1.89, "refractive_index_at_589_nm_by_polarisation": {"across c": 1.9, "along c": 1.88}, "birefringence_at_long_wavelengths": 0.016, "birefringence_at_589_nm": 0.021, "abbe_number": 19, "onset_of_direct_absorption_at_1_per_μm_eV": 4.59, "onset_above_band_gap_eV": 0.05, "onset_of_direct_absorption_at_10_per_μm_eV": 4.6, "direct_absorption_at_589_nm_per_μm": 0, "efficiency_of_an_ideal_solar_cell_0.5_μm_thick_by_direct_absorption_percent": 0.0}, "structure": {"cell": {"a": 6.45, "c": 7.801}, "sites": [["Cs", "1a", 0, 0, 0], ["Mg", "1d", "1/3", "2/3", 0.5], ["As", "1f", "2/3", "1/3", 0.5], ["Cl", "6l", 0.3668, -0.0007, 0.6834]], "relaxed_in": "r²SCAN+rVV10", "starting_structure": "a calculated one from the Alexandria database"}, "ground_state": {"method": "r²SCAN+rVV10", "program": "dft", "energy_above_hull_meV_per_atom": 75, "magnetic_order": "none"}, "notes_on_the_results": {"notes": ["Every transition is moved up by 0.66 eV, which makes the least direct gap 4.59 eV, as in HSE06. The band gap in HSE06 is 4.53 eV, and without phonons nothing is absorbed between the two.", "The transition across r²SCAN+rVV10's least direct gap, at a point near k = (0.33, 0.33, 0.3), is allowed: its Kane energy 2|p|²/m is 1.30 eV, as a mean over polarisations (1.9 across c and 0.00 along c).", "The polarisations' onsets lie close together: their spread, from where one reaches 1 per μm to where all do, is 0.01 eV.", "Up to 12 eV, the mean ε₂, smoothed by 0.1 eV, has peaks of 8.9 at 4.9 eV, 6.1 at 6.6 eV and 4.3 at 10.7 eV.", "Spin–orbit coupling, which is left out, narrows the least direct gap by 0.12 eV, and may move the onsets by as much."]}, "run_times": {"this_property": ["HSE06 single point with band energies (9 atoms, 3×3×3 k-mesh, bands at 5 k-points): 30 s on 16 vCPUs (Intel Xeon).", "r²SCAN+rVV10 single point with independent-particle optics (9 atoms, 81 k-points, 88 bands, k·p interpolation between the k-points): 42 s on 4 vCPUs (Intel Xeon).", "r²SCAN+rVV10 single point with independent-particle optics (9 atoms, 81 k-points, 1 k-point for the optics, 24 empty bands): 33 s on 4 vCPUs (Intel Xeon).", "Together these used 13 vCPU-minutes."]}}